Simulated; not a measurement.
{"formula": "Ni2RhPt8", "space_group": "C2/m", "property": "plasma frequency and Fermi velocity", "method": {"name": "r²SCAN", "program": "The DFT code and BoltzTraP2 26.3.1", "known_error": "In our tests on 28 metals, its plasma frequencies missed the measured ones by 13% in the median and were mostly too high, most of all in the magnets Fe and FeSn, at 1.7 and 2.6 times the measured."}, "notes": ["BoltzTraP2 interpolated the bands from 7676 irreducible k-points. The sums over the Fermi surface are at 300 K, without spin–orbit coupling. The plasma frequency is Drude's, unscreened. All electrons are taken to have one mean free path λ, which isn't calculated. Correlations that make electrons heavier are left out.", "These are the figures of the magnetic order that is given, and can change much with that order.", "The remaining notes are on the crystal's structure and ground state.", "The magnetic orders were compared without spin–orbit coupling, which is strong on Rh, and can change which is lowest.", "r²SCAN can give a metal moments that are too large, or that the real one lacks, and can choose the wrong order."], "values": {"plasma_frequency_eV": 4.31, "rms_fermi_velocity_1e5_m_per_s": 3.15, "resistivity_times_mean_free_path_1e-16_ohm_m2": 9.66, "lowest_plasma_frequency_eV": 3.87, "highest_plasma_frequency_eV": 4.71, "resistivity_times_mean_free_path_along_best_axis_1e-16_ohm_m2": 7.9, "resistivity_times_mean_free_path_along_worst_axis_1e-16_ohm_m2": 11.9, "spin_polarisation_of_current_percent": 2}, "structure": {"cell": {"a": 13.901, "b": 3.873, "c": 6.154, "beta": 105.91}, "sites": [["Ni", "4i", 0.2739, 0, 0.3647], ["Rh", "2a", 0, 0, 0], ["Pt", "4i", 0.0987, 0, 0.4561], ["Pt", "4i", 0.1823, 0, 0.9161], ["Pt", "4i", 0.3591, 0, 0.8056], ["Pt", "4i", 0.4513, 0, 0.2734]], "relaxed_in": "r²SCAN", "starting_structure": "a calculated one from the Alexandria database"}, "ground_state": {"method": "r²SCAN", "program": "dft", "energy_above_hull_meV_per_atom": 18, "magnetic_order": "ferromagnetic"}, "notes_on_the_results": {"notes": ["The plasma frequency is 4.71 eV along b, 4.31 at 11° from the normal to the ab plane and 3.87 at 11° from a, with a root mean square of 4.31.", "The resistivity times λ is 7.90 × 10⁻¹⁶ Ω m² along b, 9.97 at 14° from the normal to the ab plane and 11.9 at 14° from a, with a harmonic mean of 9.66.", "The mean plasma frequency is 3.08 eV for the majority spin and 3.02 eV for the minority spin, which add in squares. In these sums the two spins have 0.40 and 0.64 states per eV and atom, with root-mean-square velocities of 3.62 and 2.81 × 10⁵ m/s. With one relaxation time, the current's spin polarisation is 2%, in favour of the majority spin."]}, "run_times": {"this_property": ["r²SCAN single point with band energies, 35 runs (11 atoms, 600 k-points, spin-polarised): from 39 s (bands at 320 k-points) to 2.5 min (bands at 404 k-points) on 16 vCPUs, summing to 43 min.", "BoltzTraP2, band interpolation and Boltzmann transport, 4 runs (11 atoms): from 6 s (20 bands, 128 irreducible k-points) to 60 s (21 bands, 2,799 irreducible k-points) on 4 vCPUs (AMD EPYC), summing to 86 s.", "BoltzTraP2, band interpolation and Boltzmann transport (11 atoms, 21 bands, 7,676 irreducible k-points): 4.4 min on 32 vCPUs (AMD EPYC).", "Together these used 14 vCPU-hours."]}}